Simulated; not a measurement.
{"formula": "Na3FeO4", "space_group": "P2/c", "property": "refractive index and optical absorption", "method": {"name": "r²SCAN+U by independent particles, moved to HSE06's gap, without excitons, local fields, phonons or spin–orbit coupling", "program": "dft", "known_error": "We have no test on magnets, and in our tests on 54 other crystals with direct gaps over 1.2 eV, it missed the refractive index measured below the gap by 3% on average."}, "notes": ["In a magnet one shift for all transitions is crude, and those within an ion's own shell, which colour many such crystals, are missing.", "The onsets share the error of HSE06's gap. In our tests on 44 magnetic insulators of 3d metals, HSE06 missed the measured gap, mostly an edge of absorption, by 0.7 eV on average, and was usually too wide.", "The remaining notes are on the crystal's structure and ground state.", "In our tests on oxides, the gap in r²SCAN with a U missed measured ones by 0.5 eV on average, and was about as often too wide as too narrow.", "r²SCAN+U can choose the wrong magnetic order, or give one to a crystal that really has none."], "caution": "The crystal's structure or ground state is in some doubt; see the notes after the results.", "values": {"refractive_index_at_long_wavelengths": 2.34, "electronic_permittivity": 5.47, "refractive_index_at_589_nm": 2.7, "refractive_index_at_589_nm_by_polarisation": {"at 7° from a": 2.42, "along b": 2.69, "nearly perpendicular to the ab plane": 2.96}, "birefringence_at_long_wavelengths": 0.309, "birefringence_at_589_nm": 0.538, "abbe_number": null, "onset_of_direct_absorption_at_1_per_μm_eV": 2.54, "onset_above_band_gap_eV": 0.1, "onset_of_direct_absorption_at_10_per_μm_eV": 2.75, "direct_absorption_at_589_nm_per_μm": 0, "efficiency_of_an_ideal_solar_cell_0.5_μm_thick_by_direct_absorption_percent": 11.3}, "structure": {"cell": {"a": 5.653, "b": 6.368, "c": 5.187, "beta": 109.76}, "sites": [["Na", "2e", 0, 0.1168, 0.25], ["Na", "2e", 0, 0.6272, 0.25], ["Na", "2f", 0.5, 0.3817, 0.25], ["Fe", "2f", 0.5, 0.8735, 0.25], ["O", "4g", 0.284, 0.321, 0.5506], ["O", "4g", 0.3124, 0.097, 0.9915]], "relaxed_in": "r²SCAN+U (U = 2.5 eV on Fe)", "starting_structure": "a calculated one from the Materials Project"}, "ground_state": {"method": "r²SCAN+U", "program": "dft", "energy_above_hull_meV_per_atom": 21, "magnetic_order": "antiferromagnetic"}, "notes_on_the_results": {"notes": ["Every transition is moved up by 1.09 eV, which makes the least direct gap 2.52 eV, as in HSE06. The band gap in HSE06 is 2.45 eV, and without phonons nothing is absorbed between the two.", "The transition across r²SCAN+U's least direct gap is forbidden or nearly so: its Kane energy 2|p|²/m is under 0.01 eV. The first transition at that point whose mean Kane energy is 1 eV or more lies 1.61 eV higher.", "The polarisations' onsets lie close together: their spread, from where one reaches 1 per μm to where all do, is 0.04 eV.", "Up to 10 eV, the mean ε₂, smoothed by 0.1 eV, has 5 peaks, of which the lowest in energy and the most prominent are 11 at 3.1 eV, 7.1 at 3.9 eV, 4.9 at 5.1 eV and 5.4 at 5.9 eV.", "The mean index rises by 0.6527 from 656 to 486 nm, for an Abbe number of 2.6, which doesn't count, since the crystal absorbs at or near those wavelengths.", "Sunlight (AM1.5G) offers 6.9 mA/cm² above the band gap of 2.45 eV, of which a film 500 nm thick on a mirror, with no reflection at its front, absorbs 5.7 by direct transitions. With only the radiative loss of a perfect absorber with that gap, a film's efficiency would be 11.3%.", "The remaining notes are on the crystal's structure and ground state.", "Another structure of this formula, one from the Materials Project in space group C2/m, lies 9 meV per atom below the crystal."]}, "run_times": {"this_property": ["HSE06 single point with band energies (32 atoms, 24 k-points, bands at 5 k-points, spin-polarised): 64 s on 16 vCPUs (Intel Xeon).", "r²SCAN+U single point with independent-particle optics (32 atoms, 108 k-points, 237 bands, k·p interpolation between the k-points, spin-polarised): 2.1 min on 16 vCPUs (Intel Xeon).", "r²SCAN+U single point with independent-particle optics (32 atoms, 108 k-points, 1 k-point for the optics, 60 empty bands, spin-polarised): 47 s on 16 vCPUs (Intel Xeon).", "Together these used 63 vCPU-minutes."]}}